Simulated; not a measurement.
{"material": "R-3c GaF₃(01-12) on R-3 MgTiO₃(01-12)", "family": "junctions of semiconductors and insulators", "design": {"substrate": "MgTiO3", "film": "GaF3", "fit": 1}, "method": "One abrupt interface between two stoichiometric slabs in vacuum, at 0 K, with the film strained to the substrate. Indices are on the axes of each space group's standard setting. Each crystal was relaxed beforehand in r²SCAN+rVV10 in VASP. The learned potential PET-MAD ranked its faces and endings, and with D3 chose the arrangement, and but for magnetic metals and some other magnets set the film's thinning and inner displacements and each slab's far face, which DFT holds as they are. r²SCAN+rVV10 in our DFT code (PAW, 480 eV, dipole correction) relaxed up to 6 Å on each side of the interface, and the same atoms of each slab alone, for up to three pairs of endings. The values are those of the pair with the highest work of separation less the cost of its two cuts, which is the potential's less what the bare slabs gain in DFT. Band edges are those of the unstrained bulk crystals in HSE06, plus any spin–orbit shift from r²SCAN in VASP, lined up by the atoms' potentials in each slab's middle, and followed to the interface along any field there.", "check_against_measurements": {"summary": "The valence offsets were compared with published measurements on 103 pairs, whatever face was measured, and the conduction offsets on 40, many of them derived from measured gaps. They were 0.91 and 0.93 eV off (root mean square). Half of the valence offsets were within 0.38 eV, but 19 missed by over 1 eV, and the worst by 3.9 eV. Sorted afterwards, those with a face that is said to be made neutral by a partly filled plane, or with a warning of a field, did no better than predicting no change, and those with a gap of over 6 eV were about 1.2 eV off. The work and the dipole are unchecked. About a fifth of the library was added after this comparison: most of its magnets, ordered alloys and semimetals, every crystal of over 24 atoms, and those with Pr, Nd or a noble gas.", "properties": {"valence offset": {"bar": "missed, with a mean error in a change of 0.92 eV, against a bar of 0.35 and 1.76 for predicting no change", "least_change_taken_as_resolved": "0.95 eV"}, "conduction offset": {"bar": "missed, with a mean error in a change of 0.70 eV, against a bar of 0.35 and 1.42 for predicting no change", "least_change_taken_as_resolved": "0.95 eV"}}}, "known_limit": "Our DFT code often warns that a k-mesh, which is shifted off Γ, lacks the crystal's symmetry. For 107 bulk crystals with that warning, the HSE06 gaps were within 0.1 eV of VASP's. Its effect on the slabs is untested.", "warnings": ["Nothing tests how far the two crystals would react in time, or whether this interface could be grown. Other faces, endings or oxygen contents can give very different values."], "caution": "Some of these results are doubtful; see the notes after them.", "substrate": {"formula": "MgTiO3", "space_group": "R-3", "lattice_lengths_A": [5.045, 5.045, 13.805], "face": "(01-12)", "cells_in_the_ending": 1, "outer_planes_before_relaxing": "O₂, MgTi at 0.4 Å, O₂ at 1.2 Å, MgTiO at 2.1 Å", "on_the_relaxed_bare_face": "each element's outermost atom lies at a depth of 0.0 Å for O, 0.4 Å for Mg and 0.5 Å for Ti", "hse06_gap_eV": 5.27, "r2scan_rvv10_gap_without_spin_orbit_coupling_eV": 4.02, "spin_orbit_coupling_included": false, "bare_ionisation_energy_eV": 7.65, "bare_electron_affinity_eV": 2.38}, "film": {"formula": "GaF3", "space_group": "R-3c", "lattice_lengths_A": [4.829, 4.829, 13.186], "face": "(01-12)", "cells_in_the_ending": 1, "outer_planes_before_relaxing": "F, F₂ at 1.3 Å, Ga₂ at 1.8 Å, F₂ at 2.2 Å (the cut goes through a plane of F₂, and leaves it partly filled, with F)", "on_the_relaxed_bare_face": "each element's outermost atom lies at a depth of 0.0 Å for F and 1.6 Å for Ga", "note": "The lattice lengths are the unstrained crystal's, and the bare levels the strained film's.", "hse06_gap_eV": 7.76, "r2scan_rvv10_gap_without_spin_orbit_coupling_eV": 6.19, "spin_orbit_coupling_included": true, "bare_ionisation_energy_eV": 13.1, "bare_electron_affinity_eV": 5.34}, "fit": "1 cell of GaF₃(01-12) on 1 of MgTiO₃(01-12), with [2-1-10] along [2-1-10], in 27.5 Å² and 98 atoms; the film is strained by +4.6% and +4.5% in the plane and +0.0% along its normal", "values": {"valence_offset_eV": -2.69, "conduction_offset_eV": -0.19, "work_of_separation_J_per_m2": 1.59, "shortest_distance_across_A": 1.89, "interface_dipole_eV": 2.76, "alignment": "staggered (type II), with the lower conduction edge in GaF₃ and the higher valence edge in MgTiO₃"}, "standard_errors": {}, "definitions": {"valence_offset_eV": "The film's valence edge less the substrate's.", "conduction_offset_eV": "The film's conduction edge less the substrate's.", "work_of_separation_J_per_m2": "The energy to part the interface into two relaxed slabs, with the film still strained.", "shortest_distance_across_A": "The shortest distance between an atom of the substrate and one of the film.", "interface_dipole_eV": "How far joining raises the film's levels against the substrate's, from where a common vacuum level puts them."}, "search": ["the learned potential PET-MAD, with D3's dispersion, relaxed 32 placings, and has a work of separation of 1.67 J/m² for this one", "MgTiO₃ ends, before relaxing and in one cell of its face, in O₂, MgTi at 0.4 Å, O₂ at 1.2 Å, MgTiO at 2.1 Å", "GaF₃ ends, before relaxing and in one cell of its face, in F, F₂ at 1.3 Å, Ga₂ at 1.8 Å, F₂ at 2.2 Å (the cut goes through a plane of F₂, and leaves it partly filled, with F)"], "other_endings": [], "bonding": "shortest distance across 1.89 Å (Ga–O, the film's atom first); contacts within 1.17 times their covalent radii and 0.7 Å of both atoms' shortest: Ga–O 3.6 per nm² at 1.89 Å, F–Ti 3.6 per nm² at 1.94 Å, F–Mg 3.6 per nm² at 2.16 Å", "structure": {"cell_A": [[5.045, 0.0, 0.0], [0.0, 5.446, 0.0], [0.0, 0.0, 53.76]], "symbols": "O O Ti Mg O O Mg Ti O O O O Ti Mg O O Mg Ti O O O O Ti Mg O O Mg Ti O O O O Ti Mg O O Mg Ti O O O O Ti Mg O O Mg Ti O O F F F Ga Ga F F F F F F Ga Ga F F F F F F Ga Ga F F F F F F Ga Ga F F F F F F Ga Ga F F F F F F Ga Ga F F F", "substrate_atoms": 50, "positions_from_the_learned_potential_A": [[4.34, 3.89, 7.29], [3.44, 1.09, 7.42], [4.86, 0.08, 7.82], [2.65, 2.95, 7.72], [1.06, 1.64, 8.29], [1.58, 4.52, 8.44], [0.07, 3.15, 9.18], [2.42, 0.56, 9.17], [4.2, 5.25, 9.54], [3.24, 2.48, 9.66], [1.81, 0.66, 10.92], [0.85, 3.35, 11.06], [2.54, 2.6, 11.36], [5.04, 5.29, 11.38], [3.51, 4.0, 12.1], [4.06, 1.43, 12.18], [2.52, 0.13, 12.91], [5.04, 2.84, 12.91], [1.68, 2.08, 13.2], [0.7, 4.78, 13.32], [4.35, 2.99, 14.64], [3.36, 0.24, 14.76], [0.0, 4.92, 15.05], [2.52, 2.19, 15.05], [0.98, 0.89, 15.78], [1.54, 3.77, 15.87], [0.0, 2.47, 16.6], [2.52, 5.18, 16.61], [4.2, 4.41, 16.89], [3.22, 1.67, 17.01], [1.83, 5.33, 18.33], [0.84, 2.58, 18.45], [2.52, 1.81, 18.74], [5.04, 4.52, 18.74], [3.5, 3.22, 19.47], [4.05, 0.66, 19.56], [2.55, 4.81, 20.32], [5.03, 2.07, 20.31], [1.67, 1.28, 20.56], [0.7, 4.01, 20.72], [4.34, 2.17, 21.99], [3.4, 4.98, 22.24], [0.16, 4.08, 22.51], [2.48, 1.44, 22.36], [1.03, 0.13, 23.29], [1.57, 2.99, 23.16], [5.04, 1.64, 24.22], [2.74, 4.46, 23.96], [4.19, 3.46, 24.15], [3.33, 0.57, 24.95], [3.2, 4.47, 46.47], [0.21, 3.33, 45.08], [4.95, 0.67, 45.13], [3.76, 4.57, 44.83], [1.19, 1.86, 44.52], [2.34, 0.42, 44.34], [2.66, 2.98, 44.3], [0.5, 1.91, 42.81], [4.22, 4.65, 42.96], [2.62, 0.85, 41.51], [2.21, 3.57, 41.52], [1.16, 2.01, 41.07], [3.68, 4.74, 41.13], [4.7, 3.15, 40.69], [0.13, 0.43, 40.68], [3.04, 4.91, 39.34], [1.77, 2.19, 39.34], [0.13, 3.97, 38.0], [4.69, 1.24, 37.99], [3.67, 5.11, 37.58], [1.15, 2.39, 37.57], [2.17, 0.81, 37.16], [2.65, 3.53, 37.15], [0.52, 2.57, 35.81], [4.29, 5.29, 35.81], [2.65, 1.62, 34.47], [2.17, 4.34, 34.46], [1.15, 2.76, 34.05], [3.67, 0.04, 34.04], [4.7, 3.91, 33.63], [0.13, 1.19, 33.61], [3.04, 0.22, 32.27], [1.77, 2.95, 32.28], [0.13, 4.73, 30.94], [4.69, 2.0, 30.93], [3.67, 0.42, 30.49], [1.15, 3.14, 30.56], [2.19, 1.57, 30.11], [2.62, 4.29, 30.09], [0.49, 3.13, 28.8], [4.2, 0.62, 28.66], [2.61, 2.22, 27.29], [2.09, 5.01, 27.52], [1.11, 3.4, 27.12], [3.55, 0.6, 26.84], [4.63, 4.45, 26.75], [0.16, 1.82, 26.33], [1.7, 3.77, 25.44]], "relaxed_positions_A": [[4.34, 3.89, 7.29], [3.44, 1.09, 7.42], [4.86, 0.08, 7.82], [2.65, 2.95, 7.72], [1.06, 1.64, 8.29], [1.58, 4.52, 8.44], [0.07, 3.15, 9.18], [2.42, 0.56, 9.17], [4.2, 5.25, 9.54], [3.24, 2.48, 9.66], [1.81, 0.66, 10.92], [0.85, 3.35, 11.06], [2.54, 2.6, 11.36], [5.04, 5.29, 11.38], [3.51, 4.0, 12.1], [4.06, 1.43, 12.18], [2.52, 0.13, 12.91], [5.04, 2.84, 12.91], [1.68, 2.08, 13.2], [0.7, 4.78, 13.32], [4.35, 2.99, 14.64], [3.36, 0.24, 14.76], [0.0, 4.92, 15.05], [2.52, 2.19, 15.05], [0.98, 0.89, 15.78], [1.54, 3.77, 15.87], [0.0, 2.47, 16.6], [2.52, 5.18, 16.61], [4.2, 4.41, 16.89], [3.22, 1.67, 17.01], [1.83, 5.33, 18.33], [0.84, 2.58, 18.45], [2.52, 1.81, 18.74], [5.04, 4.52, 18.74], [3.5, 3.22, 19.49], [4.05, 0.65, 19.57], [2.55, 4.81, 20.31], [5.03, 2.07, 20.31], [1.67, 1.29, 20.57], [0.7, 4.01, 20.73], [4.35, 2.17, 22.01], [3.41, 4.98, 22.25], [0.16, 4.09, 22.52], [2.49, 1.45, 22.36], [1.03, 0.13, 23.3], [1.59, 2.99, 23.18], [5.04, 1.65, 24.21], [2.74, 4.46, 23.95], [4.2, 3.47, 24.17], [3.34, 0.58, 24.96], [3.2, 4.48, 46.48], [0.21, 3.34, 45.09], [4.95, 0.68, 45.14], [3.76, 4.57, 44.83], [1.19, 1.87, 44.52], [2.34, 0.42, 44.35], [2.66, 2.98, 44.31], [0.5, 1.92, 42.82], [4.22, 4.65, 42.97], [2.62, 0.86, 41.52], [2.21, 3.58, 41.52], [1.16, 2.02, 41.08], [3.68, 4.74, 41.14], [4.7, 3.16, 40.7], [0.13, 0.44, 40.69], [3.04, 4.92, 39.35], [1.77, 2.2, 39.35], [0.13, 3.97, 38.01], [4.69, 1.25, 38.0], [3.67, 5.11, 37.59], [1.15, 2.39, 37.58], [2.17, 0.81, 37.17], [2.65, 3.54, 37.15], [0.52, 2.57, 35.81], [4.29, 5.3, 35.82], [2.65, 1.63, 34.48], [2.17, 4.35, 34.47], [1.15, 2.77, 34.05], [3.67, 0.05, 34.05], [4.7, 3.91, 33.63], [0.13, 1.2, 33.62], [3.04, 0.23, 32.28], [1.77, 2.95, 32.29], [0.13, 4.73, 30.95], [4.69, 2.01, 30.94], [3.67, 0.43, 30.49], [1.15, 3.14, 30.56], [2.18, 1.58, 30.14], [2.62, 4.29, 30.13], [0.5, 3.15, 28.82], [4.19, 0.63, 28.68], [2.6, 2.22, 27.29], [2.1, 5.02, 27.54], [1.12, 3.41, 27.12], [3.55, 0.61, 26.83], [4.63, 4.47, 26.78], [0.15, 1.84, 26.36], [1.71, 3.78, 25.45]], "largest_force_eV_per_A": 0.075}, "notes_on_the_results": {"warnings": ["GaF₃'s bare levels, and so the dipole, are those of its partly filled plane, and may be far from a real surface's. So may the line-up, where the crystals hardly bond.", "The calculated cell of GaF₃ differs in shape from its measured one by over 5%, so the fit and the strains may not be the real crystal's."]}, "run_times": ["structure search with the learned potential PET-MAD and D3 (98 atoms): 300 s on 16 vCPUs (AMD EPYC).", "r²SCAN+rVV10 potentials and edges of a bulk crystal in our DFT code, 2 runs (8 to 10 atoms): 5 to 7 s each on 16 vCPUs (AMD EPYC).", "HSE06 band edges of a bulk crystal in our DFT code, 2 runs (8 to 10 atoms): 7 to 15 s each on 16 vCPUs (AMD EPYC, Intel Xeon).", "r²SCAN+rVV10 relaxation of a slab in our DFT code, 3 runs (48 to 98 atoms): 38 to 362 s each on 16 vCPUs (Intel Xeon).", "r²SCAN+rVV10 single point of a slab in our DFT code, 3 runs (48 to 98 atoms): 19 to 71 s each on 16 vCPUs (Intel Xeon)."]}